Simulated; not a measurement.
{"formula": "FrCu(SO4)2", "space_group": "P-1", "property": "Bader charges", "method": {"name": "r²SCAN, with Bader's analysis of the density", "program": "our DFT code", "known_error": "In our tests on over 100 crystals, our DFT code's and VASP's mean charges of an element differed by 0.01 e in the median, and by about 0.3 e at most, in perchlorates, where our DFT code's match a calculation with all the electrons."}, "notes": ["Sites are numbered by element in the order of the structure's list, and are given only where an element's atoms differ by 0.05 e or more.", "A Bader charge is not an oxidation state: in a salt it's usually smaller, and in an alloy it also counts how the atoms share the space.", "Our own script averages the atoms' charges, and gives any maximum of the density on a bond between two like atoms of a non-metal or metalloid to those atoms.", "The values leave out spin–orbit coupling.", "The remaining notes are on the crystal's structure and ground state.", "Nearly all the compounds of Fr from which the hull is built are copies of like elements' compounds, so a missing competing phase is likelier than usual.", "r²SCAN binds monovalent Cu in oxides too weakly against divalent Cu and the metal, by about 0.1 eV for each Cu atom in our test against measurement. So it makes Cu₂O unstable against CuO and Cu, though the real one is stable.", "In our tests on oxides and fluorides of Cu or Ag that is beyond divalent, the gap in r²SCAN was typically 45 to 65% narrower than HSE06's, which may itself be too wide."], "caution": "The crystal's structure or ground state is in some doubt; see the notes after the results.", "values": {"mean_charges_e": {"Fr": 0.95, "Cu": 1.4, "S": 4.05, "O": -1.31}, "charges_of_unlike_sites_e": {"O1": -1.24, "O2": -1.24, "O3": -1.39, "O4": -1.36}, "mean_basin_volumes_Å3": {"Fr": 40.8, "Cu": 9.8, "S": 3.7, "O": 15.9}}, "structure": {"cell": {"a": 4.334, "b": 5.189, "c": 9.344, "alpha": 71.11, "beta": 85.46, "gamma": 69.74}, "sites": [["Fr", "1a", 0, 0, 0], ["Cu", "1g", 0, 0.5, 0.5], ["S", "2i", 0.409, 0.6661, 0.6889], ["O", "2i", 0.1976, 0.7176, 0.5548], ["O", "2i", 0.2458, 0.5334, 0.3277], ["O", "2i", 0.3062, 0.5069, 0.8317], ["O", "2i", 0.5927, 0.0501, 0.3192]], "relaxed_in": "r²SCAN", "starting_structure": "a guess, made by putting other elements into another crystal's structure, with its cell estimated from like compounds, by learned potentials and a fit to DFT's volumes"}, "ground_state": {"method": "r²SCAN", "program": "our DFT code", "energy_above_hull_meV_per_atom": 31, "magnetic_order": "none"}, "notes_on_the_results": {"notes": ["The remaining notes are on the crystal's structure and ground state.", "The crystal's relaxation moved far from the starting structure."]}, "run_times": {"this_property": ["Our DFT code, r²SCAN single point with Bader charges (12 atoms, 224 k-points): 22 s on 16 vCPUs (Intel Xeon)."]}}